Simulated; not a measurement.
{"material": "amorphous Ti₀.₉Hf₀.₁O₁.₄₅N₀.₃₆ on 4H-SiC", "family": "amorphous insulators on GaN and silicon carbide", "design": {"channel": "4H-SiC", "host": "Ti", "guest": "Hf", "share": 0.1, "nitrogen": 0.2}, "what": "one cell of amorphous Ti₀.₉Hf₀.₁O₁.₄₅N₀.₃₆", "formula": "Hf4Ti34N14O55", "method": "Quenched from the melt with the learned potential PET-MAD, which also gave the vibrations, and relaxed with its cell in r²SCAN (our DFT code). The gap with vibrations is from one snapshot, so its difference from the gap at rest is noisy. A gap is at Γ. It passes over one filled level for every 20 anions, and up to as many empty ones that are spread over fewer than ten atoms. The optical permittivity is from r²SCAN in VASP.", "check_against_measurements": {"summary": "Barriers for holes were compared with 18 photoemission values from three groups, mostly of simple oxides on GaN. A change of insulator within one group's values was 0.63 eV off, against 1.03 eV for predicting no change, but among the metal oxides alone it was hardly better than predicting no change. Barriers for electrons failed the same check (1.6 eV off, no better than no change), and oxynitrides, the interface's own dipole and the other properties are unchecked.", "properties": {"barrier for holes": {"bar": "missed, with an error in a change of 0.63 eV, where 0.5 was allowed and predicting no change gives 1.03", "least_change_taken_as_resolved": "0.65 eV"}}, "failed": {"barrier for electrons": "an error in a change of 1.63 eV, against a bar of 0.50 and 1.60 for predicting no change"}}, "known_limit": "Against 12 measured cases on GaN and SiC, ten of this method's conduction edges were within about 0.8 eV, as often high as low. MgO's was about 3 eV too low, and that of an oxide of Al and Ti 1.5 eV too high. So a change in the barrier for electrons between insulators was no better than predicting none.", "caveats": ["By our own rule, a cell is partly crystallised if its cations' strongest Bragg peak is over half a perfect crystal's. Glassy ones have 0.15 to 0.4 of it, and some lie between.", "The hybrid's gaps of these glasses can miss those of real films by about 2 eV either way. Silica's is 9.9 eV against a measured 8.9 (Afanas'ev and Stesmans, 2000), and MgO's barriers on GaN are 2.3 eV for holes and 0.1 for electrons, against a measured 1.2 and 2.8 (Supardan and colleagues, 2019)."], "quench_ps": 14.1, "partly_crystallised": false, "gap_ev": {"r2scan": 2.61, "hse06": 3.582, "dielectric_dependent_pbe0": 3.77, "dielectric_dependent_pbe0_with_vibrations": 3.344}, "cations": {"Hf": {"anions_around": 6.75, "median_bond_angstrom": 2.138}, "Ti": {"anions_around": 5.176, "median_bond_angstrom": 1.935}}, "largest_force_left_ev_angstrom": 0.051, "structure_from_learned_potential": {"lattice_angstrom": [[11.106, 0.0, 0.0], [0.0, 11.106, 0.0], [0.0, 0.0, 11.106]], "sites_fractional": [["O", 0.1612, 0.9731, 0.6499], ["O", 0.4156, 0.8344, 0.8575], ["O", 0.3976, 0.9329, 0.3355], ["O", 0.3617, 0.0663, 0.7819], ["N", 0.2312, 0.6987, 0.6968], ["O", 0.6253, 0.4601, 0.6778], ["Ti", 0.7471, 0.7576, 0.396], ["Ti", 0.5564, 0.9282, 0.2658], ["Ti", 0.5577, 0.8874, 0.5505], ["Ti", 0.8839, 0.725, 0.8132], ["Ti", 0.1655, 0.358, 0.6924], ["Ti", 0.4707, 0.4517, 0.7847], ["Ti", 0.6238, 0.4047, 0.068], ["N", 0.0809, 0.4982, 0.6687], ["O", 0.6175, 0.2417, 0.9903], ["O", 0.5689, 0.7094, 0.4833], ["Ti", 0.5801, 0.3481, 0.3262], ["O", 0.7883, 0.6897, 0.2535], ["O", 0.4948, 0.3683, 0.1651], ["Ti", 0.0133, 0.3709, 0.2616], ["O", 0.2693, 0.4021, 0.5553], ["O", 0.1541, 0.2786, 0.3464], ["Ti", 0.2125, 0.5742, 0.5721], ["Hf", 0.4131, 0.7201, 0.074], ["O", 0.9142, 0.468, 0.3726], ["O", 0.1803, 0.8864, 0.8834], ["N", 0.5509, 0.0994, 0.2017], ["O", 0.2119, 0.098, 0.9635], ["N", 0.3215, 0.3211, 0.029], ["Ti", 0.0312, 0.0855, 0.658], ["Ti", 0.8592, 0.984, 0.1121], ["Ti", 0.6419, 0.6314, 0.622], ["O", 0.4529, 0.2773, 0.782], ["Ti", 0.3141, 0.9608, 0.9465], ["O", 0.3582, 0.609, 0.2134], ["N", 0.7005, 0.2117, 0.7465], ["N", 0.3904, 0.8632, 0.5859], ["O", 0.5193, 0.4796, 0.9268], ["Ti", 0.2575, 0.9323, 0.255], ["O", 0.9514, 0.2236, 0.2853], ["O", 0.9258, 0.0523, 0.5406], ["N", 0.0938, 0.2886, 0.1096], ["Ti", 0.5489, 0.1305, 0.7591], ["Ti", 0.0568, 0.1713, 0.9529], ["O", 0.1862, 0.7738, 0.2685], ["O", 0.0968, 0.6053, 0.4594], ["O", 0.8232, 0.6284, 0.6962], ["O", 0.5325, 0.0484, 0.6188], ["Hf", 0.4004, 0.2058, 0.1635], ["O", 0.8929, 0.8116, 0.4425], ["O", 0.8484, 0.0011, 0.2731], ["Hf", 0.7393, 0.7312, 0.0726], ["O", 0.4696, 0.6033, 0.6863], ["O", 0.1509, 0.4928, 0.2242], ["Ti", 0.1862, 0.5864, 0.8489], ["N", 0.3325, 0.8833, 0.0951], ["O", 0.0954, 0.2295, 0.6132], ["O", 0.0877, 0.4849, 0.9467], ["O", 0.6737, 0.9203, 0.1082], ["N", 0.6501, 0.909, 0.4057], ["O", 0.7826, 0.0994, 0.0043], ["Ti", 0.0844, 0.1353, 0.2335], ["N", 0.9139, 0.461, 0.1424], ["O", 0.5756, 0.5115, 0.3502], ["O", 0.8945, 0.8344, 0.084], ["O", 0.4297, 0.1044, 0.9995], ["O", 0.7613, 0.6113, 0.4911], ["Ti", 0.1853, 0.4153, 0.0722], ["Ti", 0.3961, 0.7523, 0.7107], ["Ti", 0.1142, 0.8281, 0.7519], ["Ti", 0.7093, 0.3272, 0.6172], ["N", 0.5396, 0.7538, 0.2293], ["O", 0.2948, 0.4649, 0.7809], ["Ti", 0.7887, 0.5023, 0.2467], ["Ti", 0.3224, 0.2214, 0.9006], ["O", 0.17, 0.2707, 0.8381], ["Ti", 0.9125, 0.4644, 0.9805], ["O", 0.9545, 0.8523, 0.7246], ["Ti", 0.7707, 0.2394, 0.904], ["O", 0.309, 0.1324, 0.5196], ["O", 0.7629, 0.8185, 0.8893], ["O", 0.8585, 0.3832, 0.5985], ["Ti", 0.2793, 0.273, 0.4442], ["O", 0.2576, 0.1028, 0.2069], ["O", 0.3266, 0.6212, 0.4392], ["Ti", 0.4784, 0.6423, 0.3384], ["O", 0.754, 0.4047, 0.9396], ["N", 0.6107, 0.7922, 0.6922], ["O", 0.6799, 0.5569, 0.1118], ["O", 0.573, 0.7319, 0.9804], ["O", 0.0495, 0.6916, 0.8422], ["O", 0.5942, 0.0092, 0.8688], ["O", 0.2871, 0.6305, 0.9654], ["Ti", 0.2112, 0.6257, 0.3114], ["O", 0.9342, 0.2919, 0.9216], ["O", 0.0099, 0.0684, 0.085], ["O", 0.4092, 0.2784, 0.3457], ["Ti", 0.604, 0.8438, 0.8545], ["Ti", 0.9452, 0.9658, 0.3997], ["Hf", 0.9272, 0.536, 0.5453], ["N", 0.0968, 0.9929, 0.33], ["N", 0.71, 0.3556, 0.2221], ["O", 0.9927, 0.0941, 0.8171], ["Ti", 0.6073, 0.0777, 0.0477], ["O", 0.6369, 0.2929, 0.4766], ["O", 0.8547, 0.6234, 0.9563], ["Ti", 0.3289, 0.0168, 0.6277]]}, "structure_after_r2scan": {"lattice_angstrom": [[11.369, 0.182, 0.198], [0.182, 11.135, 0.052], [0.198, 0.052, 10.811]], "sites_fractional": [["O", 0.1405, 0.9778, 0.6222], ["O", 0.4427, 0.8407, 0.8756], ["O", 0.3932, 0.8993, 0.3337], ["O", 0.3795, 0.0812, 0.777], ["N", 0.2107, 0.6995, 0.6787], ["O", 0.6102, 0.4698, 0.6875], ["Ti", 0.7625, 0.7568, 0.4073], ["Ti", 0.5537, 0.9138, 0.2586], ["Ti", 0.5535, 0.8894, 0.5522], ["Ti", 0.897, 0.7324, 0.8199], ["Ti", 0.1747, 0.3653, 0.7001], ["Ti", 0.4633, 0.4617, 0.8013], ["Ti", 0.622, 0.4053, 0.0769], ["N", 0.083, 0.497, 0.6737], ["O", 0.6204, 0.2419, 0.0008], ["O", 0.5311, 0.7045, 0.4849], ["Ti", 0.5684, 0.3496, 0.3385], ["O", 0.7878, 0.6827, 0.2608], ["O", 0.4938, 0.3605, 0.1745], ["Ti", 0.0126, 0.3697, 0.2653], ["O", 0.2729, 0.4033, 0.5537], ["O", 0.1609, 0.2729, 0.3429], ["Ti", 0.2054, 0.5726, 0.5559], ["Hf", 0.4274, 0.7149, 0.0457], ["O", 0.9092, 0.4654, 0.3732], ["O", 0.2427, 0.8955, 0.8111], ["N", 0.5437, 0.0866, 0.2062], ["O", 0.2135, 0.0888, 0.9575], ["N", 0.3229, 0.3144, 0.0383], ["Ti", 0.0301, 0.103, 0.6462], ["Ti", 0.8663, 0.9858, 0.1148], ["Ti", 0.6039, 0.6351, 0.6124], ["O", 0.4573, 0.2873, 0.7928], ["Ti", 0.3309, 0.9681, 0.9487], ["O", 0.3549, 0.6145, 0.1924], ["N", 0.7003, 0.2186, 0.7513], ["N", 0.3903, 0.8704, 0.6101], ["O", 0.5041, 0.4938, 0.9501], ["Ti", 0.2584, 0.9195, 0.2523], ["O", 0.9606, 0.2211, 0.2995], ["O", 0.9191, 0.0714, 0.5398], ["N", 0.09, 0.2775, 0.1037], ["Ti", 0.5551, 0.1298, 0.7522], ["Ti", 0.0601, 0.1699, 0.9536], ["O", 0.1737, 0.7701, 0.2581], ["O", 0.0902, 0.5924, 0.4474], ["O", 0.8702, 0.6237, 0.7086], ["O", 0.5645, 0.0454, 0.6129], ["Hf", 0.3987, 0.2023, 0.1769], ["O", 0.9006, 0.8154, 0.4455], ["O", 0.8421, 0.0036, 0.2798], ["Hf", 0.7388, 0.7313, 0.0766], ["O", 0.4539, 0.6225, 0.7153], ["O", 0.1468, 0.4847, 0.2088], ["Ti", 0.1761, 0.598, 0.8406], ["N", 0.328, 0.8736, 0.0893], ["O", 0.121, 0.2344, 0.6081], ["O", 0.0816, 0.4965, 0.9442], ["O", 0.6691, 0.9153, 0.1084], ["N", 0.6448, 0.889, 0.3995], ["O", 0.7838, 0.0965, 0.0087], ["Ti", 0.0908, 0.132, 0.2371], ["N", 0.9104, 0.4452, 0.1412], ["O", 0.552, 0.5115, 0.3581], ["O", 0.8898, 0.8334, 0.0884], ["O", 0.4302, 0.1011, 0.0038], ["O", 0.7537, 0.6167, 0.51], ["Ti", 0.1779, 0.4, 0.0566], ["Ti", 0.3621, 0.765, 0.741], ["Ti", 0.1098, 0.8342, 0.7331], ["Ti", 0.7053, 0.339, 0.6266], ["N", 0.5399, 0.7439, 0.205], ["O", 0.2907, 0.466, 0.7881], ["Ti", 0.7864, 0.4963, 0.2487], ["Ti", 0.3288, 0.2215, 0.9021], ["O", 0.1741, 0.2784, 0.8547], ["Ti", 0.9092, 0.4616, 0.9755], ["O", 0.956, 0.8496, 0.7076], ["Ti", 0.7712, 0.2414, 0.907], ["O", 0.3167, 0.1157, 0.5228], ["O", 0.7722, 0.8289, 0.886], ["O", 0.8563, 0.3838, 0.6094], ["Ti", 0.2705, 0.261, 0.4565], ["O", 0.2617, 0.0914, 0.2132], ["O", 0.3122, 0.6205, 0.4232], ["Ti", 0.4664, 0.6481, 0.3258], ["O", 0.7511, 0.4057, 0.9424], ["N", 0.6304, 0.7914, 0.675], ["O", 0.6839, 0.5537, 0.1181], ["O", 0.5963, 0.7208, 0.9618], ["O", 0.0608, 0.728, 0.8654], ["O", 0.6021, 0.0125, 0.8666], ["O", 0.2946, 0.6597, 0.923], ["Ti", 0.2074, 0.6211, 0.2899], ["O", 0.9326, 0.2895, 0.9165], ["O", 0.0123, 0.0637, 0.0857], ["O", 0.4056, 0.2698, 0.3594], ["Ti", 0.6197, 0.8442, 0.8424], ["Ti", 0.942, 0.9722, 0.4034], ["Hf", 0.9272, 0.5327, 0.5558], ["N", 0.0918, 0.9885, 0.33], ["N", 0.7024, 0.3553, 0.2335], ["O", 0.0044, 0.0932, 0.8115], ["Ti", 0.6109, 0.0752, 0.049], ["O", 0.6297, 0.2997, 0.4911], ["O", 0.8582, 0.6245, 0.9621], ["Ti", 0.3039, 0.0103, 0.6477]]}, "run_times": ["r²SCAN and HSE06 on the channel's crystal in our DFT code (8 atoms): 8 s on 16 vCPUs (Intel Xeon).", "melt, quench and vibrations of the glass with PET-MAD, 6 runs (107 atoms): 1,695 to 2,465 s each on 4 vCPUs (AMD EPYC).", "r²SCAN relaxation of the glass in our DFT code, 6 runs (107 atoms): 314 to 590 s each on 16 vCPUs (Intel Xeon).", "levels of the glass in our DFT code, once with HSE06 and twice with dielectric-dependent PBE0, 6 runs (107 atoms): 467 to 957 s each on 16 vCPUs (Intel Xeon).", "melt and quench of the insulator on the channel with PET-MAD, 10 runs (286 atoms): 889 to 2,749 s each on 16 vCPUs (AMD EPYC, Intel Xeon).", "r²SCAN relaxation of the stack in our DFT code, 10 runs (382 atoms): 226 to 854 s each on 16 vCPUs (Intel Xeon)."]}